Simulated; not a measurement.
{"formula": "Cs2RbH3", "space_group": "I4/mmm", "property": "effective masses", "method": {"name": "r²SCAN+rVV10 without spin–orbit coupling or phonons, as the bare bands' conductivity masses, averaged over each edge's carriers at 300 K", "program": "The DFT code and BoltzTraP2 26.3.1", "known_error": "In our tests against HSE06 with spin–orbit coupling, r²SCAN's mean masses were 8% off for the electrons of 12 semiconductors and 13% off for the holes of nine, which were mostly too light."}, "notes": ["A carrier's mass is the harmonic mean over directions.", "The distance to the next band is the least at one k-point, among the states within 0.1 eV of the edge.", "Coordinates of k are in the reciprocal axes of the conventional cell.", "The remaining notes are on the crystal's structure and ground state.", "The gap in r²SCAN+rVV10 is typically 20 to 30% too narrow, by our tests."], "values": {"electron_mass_mₑ": 0.54, "electron_masses_by_direction_mₑ": {"in the ab plane": 0.52, "along c": 0.58}, "electron_density_of_states_mass_mₑ": 1.3, "effective_density_of_conduction_states_at_300_K_per_cm3": 3.9e+19, "conduction_bottom_at": "zone-boundary point k = (0.5, 0, 0.5)", "distance_to_the_next_conduction_band_eV": 0.29, "hole_mass_mₑ": 0.89, "hole_masses_by_direction_mₑ": {"in the ab plane": 0.76, "along c": 1.3}, "hole_density_of_states_mass_mₑ": 2.1, "effective_density_of_valence_states_at_300_K_per_cm3": 7.7e+19, "valence_top_at": "zone-boundary point k = (0.5, 0, 0.5)", "distance_to_the_next_valence_band_eV": 0.07}, "structure": {"cell": {"a": 4.375, "c": 18.516}, "sites": [["Cs", "4e", 0, 0, 0.3326], ["Rb", "2a", 0, 0, 0], ["H", "2b", 0, 0, 0.5], ["H", "4e", 0, 0, 0.1604]], "relaxed_in": "r²SCAN+rVV10", "starting_structure": "a calculated one, made by putting other elements into a structure from the Materials Project or the Crystallography Open Database and relaxing it with the learned potential PET-OMat"}, "ground_state": {"method": "r²SCAN+rVV10", "program": "dft", "energy_above_hull_meV_per_atom": 11, "magnetic_order": "none"}, "run_times": {"this_property": ["r²SCAN+rVV10 single point with band energies, 3 runs (6 atoms, 64 k-points): from 5 s (bands at 19 k-points) to 13 s (bands at 118 k-points) on 4 vCPUs (Intel Xeon), summing to 27 s.", "r²SCAN+rVV10 single point with band energies, 3 runs (6 atoms, 64 k-points): from 5 s to 11 s (both of those: bands at 320 k-points) on 16 vCPUs (Intel Xeon), summing to 22 s.", "BoltzTraP2, band interpolation and Boltzmann transport (6 atoms, 5 bands, 354 irreducible k-points): 15 s on 4 vCPUs (AMD EPYC).", "Together these used 8.7 vCPU-minutes."]}}